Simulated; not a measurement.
{"property": "binding of a point defect to a dislocation", "host": "GaAs", "host_structure": "zinc-blende", "dislocation": "90° Shockley partial", "burgers_vector": "1/6⟨112⟩, 2.31 Å long", "line": "⟨110⟩", "glide_plane": "{111}", "core": "As core", "form": "glide set, with the double-period reconstruction", "defect": "As in place of Ga", "series": ["Substitutes for Ga, and its vacancy, at the 90° Shockley partial (As core; double period) in GaAs, by defect", "As in place of Ga at the dislocations of GaAs, by dislocation"], "definition": "The defect's energy in the perfect crystal less that at its best place found at the core, each over the same cell without it, so that a positive value means attraction. The defect is defined by the atoms added and removed, and may take any shape. The main value has the Fermi level at the middle of each method's own gap, and on each side the charge that HSE06 makes stable there, among those found. The cores' own bands keep their filling.", "cell": "A periodic cell of 576 atoms, 16.0 Å long along the line, has two straight dislocations of opposite sign, joined by a ribbon of intrinsic stacking fault. Each lies 20 Å from the nearest other, and the cell was strained to cancel its mean stress, except along the line. The two cores are chemically unlike, and can carry opposite charges, which shifts each one's electrostatic potential. One dislocation takes the defect.", "method": "Plane-wave PAW DFT in our DFT code, at 0 K, with no vibrations or spin–orbit coupling. Every run has a cutoff of 330 eV (the middle of its fade, and below the program's default for many elements), with our DFT code's larger frozen core for As, and Gaussian smearing of 0.01 eV. r²SCAN relaxed the structures, at its own lattice. The values in HSE06 and a dielectric-dependent r²SCAN hybrid (8.6% exact exchange, which is 1/ε∞ in r²SCAN) are single points on those. Each supercell's energy follows our DFT code's search for lower electronic states, magnetic ones included. The reference is a perfect supercell of 576 atoms with the same length along the line. Forces are under 0.02 eV/Å, at the k-point (¼, ¼, ¼). Charged cells have Kumagai and Oba's correction, with r²SCAN's static permittivity (a mean of 13.7), and the two cells are aligned by the potential at the atoms farthest from the cores. A charge counts only where our own test finds its carriers bound to the defect, and not spread through the cell or along a core. A carrier that only a hybrid's own relaxation would trap is missed.", "search": "At the core the learned potential PET-MAD made 65 relaxations, from unlike sites and from random leaps. At each charge of the main search another learned potential relaxed 45 starts. DFT relaxed 40 structures: the lowest of those and some sites picked for their strain or bonding, and at other charges its own lowest and some with a bond opened, and some for their likeness to the crystal's best, and some from forms that were found for like defects or in other cells. The perfect crystal was searched likewise, with 15 in DFT.", "known_errors": "This kind of calculation missed its small check against measurements. In Si, r²SCAN binds neutral O 44% and neutral B 90% more strongly than measured, and neutral Au 53% more weakly, though measurements average over sites. A weaker check of sites, mostly against images of nitride alloys, passed with 9 of 10: in eight cases in GaN, AlN and diamond (four from one experiment) r²SCAN puts the solute on the observed side of the core, as its size alone would, and in GaN it picks the dislocation that gathers more Al, but not the one that gathers more Mg. Binding energies in other hosts, and the charge levels, are unchecked. In 15 repeats, a cell with 1.8 times the atoms changed r²SCAN's binding by 0.025 eV (3%) on average, and by up to 0.08 eV (20%) for a charged dopant in GaAs. In 5, a longer line changed it by 0.016 eV (1%) on average. In 29 random cases, two searches from different seeds, one twice as wide and neither with exchanges of atoms, gave main values within 0.05 eV in 25. For a vacancy and an interstitial in SiC they differed by 0.6 and 0.7 eV (19 and 66%). In 6 cases the energy at some charge differed by over 0.1 eV, so the other charges and the levels are less sure. On 67 bindings in 14 semiconductors, r²SCAN in VASP differed by 0.024 eV (2%) on average, and at most by 0.18 eV (43%), for Cu in InP. That leaves out five in which VASP ended in another spin state, and those in which it gave no value. In 58 tests of r²SCAN, PBEsol and RPBE on small cells, these settings gave forces within 0.5% of those at 600 eV with the default cores.", "doubts": ["A charged defect's binding here includes the electrostatic potential of a charged line, which depends on the distance to the other core, and in a real crystal on its screening.", "Some of these results are doubtful; see the notes after them."], "charge": {"at_the_core": -2, "in_the_perfect_crystal": 1}, "binding_energy_eV": {"r²SCAN": 1.53, "HSE06": 1.46, "dielectric-dependent r²SCAN hybrid": 1.58}, "agreement": "All find attraction. They span 0.12 eV, or 8% of their mean size.", "by_charge": {"+2": {"r²SCAN at the core": "4 As at 2.43–2.48 Å, 0.0 μB, but not stable while the clean core is neutral, so the core itself may hold these carriers", "r²SCAN in the perfect crystal": "4 As at 2.49 Å, 0.0 μB"}, "+1": {"r²SCAN at the core": "4 As at 2.46–2.58 Å, 1.0 μB, and metastable, as freeing carriers to a band gains 0.66 eV", "r²SCAN in the perfect crystal": "4 As at 2.55–2.56 Å, 1.0 μB"}, "0": {"r²SCAN at the core": "4 As at 2.44–2.76 Å, 0.0 μB", "r²SCAN in the perfect crystal": "4 As at 2.60–2.61 Å, 0.0 μB", "binding_eV": {"r²SCAN": 1.14, "HSE06": 1.21}}, "−1": {"r²SCAN at the core": "4 As at 2.42–2.92 Å, 1.0 μB", "r²SCAN in the perfect crystal": "3 As at 2.51–2.53 Å, 1.0 μB, and metastable, as freeing carriers to a band gains 0.60 eV"}, "−2": {"r²SCAN at the core": "4 As at 2.49–3.06 Å, 0.0 μB", "r²SCAN in the perfect crystal": "4 As at 2.53–3.12 Å, 0.0 μB, and metastable, as freeing carriers to a band gains 1.17 eV"}, "−3": {"r²SCAN at the core": "4 As at 2.56–2.67 Å, 1.0 μB, but not stable while the clean core is neutral, so the core itself may hold these carriers", "r²SCAN in the perfect crystal": "not calculated"}}, "charge_levels": {"about": "Transitions between the charges that count, in eV above the perfect crystal's valence edge, so with no shallow, hydrogen-like ones. HSE06 has only the charges that r²SCAN makes stable, or nearly so, in or near its gap, at the core or in the crystal. The core's are given only within the window in which the clean core stays neutral, as judged by the clean array's bands and by opening a bond to trap two carriers. Here it's narrowed by a deeper trap, which separate runs found by relaxing a guest's charged form without the guest.", "r²SCAN": {"crystal's_gap": 0.96, "in_the_perfect_crystal": {"+2/+1": 0.22, "+1/0": 0.61}, "window": [0.2, 0.51], "at_the_core": "none found", "binding_eV_with_the_Fermi_level_at_the_window's_ends": [0.72, 1.63]}, "HSE06": {"crystal's_gap": 1.36, "in_the_perfect_crystal": {"+2/+1": 0.5, "+1/0": 0.86}, "window": [0.25, 0.78], "at_the_core": {"0/−2": 0.47}, "binding_eV_with_the_Fermi_level_at_the_window's_ends": [0.35, 1.76]}}, "by_place": {"about": "r²SCAN's binding at each unlike place that it relaxed, with the charge 0 there and in the perfect crystal.", "columns": ["x from the core's middle (Å)", "y", "the clean site's volume (% over the crystal's)", "nearest atoms", "binding (eV)"], "rows": [[4.3, 0.4, 5.8, "4 As at 2.44–2.76 Å", 1.14], [-3.9, 0.4, 5.6, "4 As at 2.45–2.76 Å", 1.08], [1.0, 0.4, 3.0, "4 As at 2.43–2.85 Å", 1.04], [0.3, -2.8, -0.6, "4 As at 2.46–2.65 Å", 0.99], [0.7, 0.4, 3.0, "4 As at 2.47–2.71 Å", 0.73], [2.6, 3.7, 6.0, "4 As at 2.52–2.89 Å", 0.65], [-11.3, -9.4, 0.1, "4 As at 2.58–2.62 Å", 0.03, "between the dislocations"], [-2.1, -6.3, -3.8, "4 As at 2.50–2.62 Å", -0.13], [-2.8, -5.8, -3.8, "3 As + 1 Ga at 2.41–3.01 Å", -0.36]]}, "structures_in_r²SCAN": {"about": "Of the main states. Atoms are given in Å from the guest, with z along the line, and at the core y normal to {111}. The crystal's nearest neighbours are 2.45 Å apart. A Löwdin charge depends on its basis, and suits only a comparison of the two places.", "clean_core": {"period_ang": 8.02, "in_8.02_ang_of_line": {"rings_of_3_4_5_or_7_atoms": {"5": 4, "7": 8}, "atoms_without_their_four_usual_neighbours": {"As bonded to 1 As and 3 Ga": 4}}, "shortest_and_longest_bonds_ang": {"Ga–As": [2.39, 2.58], "As–As": [2.51, 2.51]}, "least_and_greatest_bond_angle_deg": [94, 133]}, "at_the_core": {"ang_from_the_core's_middle": 0.8, "side": "level with its middle", "clean_site's_Voronoi_volume_percent_over_the_crystal's": 3.0, "clean_site's_neighbours": {"As": 4}, "electron's_potential_energy_at_the_clean_site_over_the_far_atoms'_eV": -0.47, "nearest_atoms": "4 As at 2.49–3.06 Å", "ang_off_its_site": 1.43, "host_atoms_that_moved_over_0.3_bonds": 4, "Lowdin_charge_e": 0.19, "moment_added_to_the_cell_muB": 0.0, "charge_correction_eV": 0.21, "atoms": ["As 0.00 0.00 0.00", "As 0.15 -0.80 -2.35", "As 2.50 -0.56 0.11", "As -0.40 2.54 0.02", "As -1.28 -0.66 2.70", "As -3.31 -0.63 0.00", "Ga -0.47 -3.18 -1.93", "Ga -0.73 -3.05 2.27", "As 0.46 -3.86 0.21", "Ga 1.92 3.48 0.05", "Ga 3.62 0.28 -1.87", "Ga 2.72 -3.06 0.11", "Ga 3.59 0.32 2.08", "Ga -1.33 0.28 -3.95", "Ga -1.69 3.24 2.10", "Ga -1.84 3.42 -1.91", "Ga 0.23 0.19 4.36"]}, "in_the_perfect_crystal": {"nearest_atoms": "4 As at 2.55–2.56 Å", "ang_off_its_site": 0.0, "host_atoms_that_moved_over_0.3_bonds": 0, "Lowdin_charge_e": 0.22, "moment_added_to_the_cell_muB": 1.0, "guest's_Hirshfeld_moment_muB": 0.07, "charge_correction_eV": 0.05, "atoms": ["As 0.00 0.00 0.00", "As 0.00 2.55 0.00", "As 1.21 -0.85 2.08", "As 1.21 -0.85 -2.08", "As -2.41 -0.85 0.00", "Ga -0.02 0.02 4.05", "Ga -0.02 0.02 -4.05", "Ga -1.18 3.29 -2.04", "Ga -1.18 3.29 2.04", "Ga 1.16 -3.32 2.00", "Ga 1.16 -3.32 -2.00", "Ga -2.31 -3.32 0.00", "Ga -3.50 0.02 2.04", "Ga -3.50 0.02 -2.04", "Ga 2.36 3.29 0.00", "Ga 3.52 0.02 -2.00", "Ga 3.52 0.02 2.00"]}}, "notes_on_the_results": {"doubts": ["Atoms over two bonds from the defect moved by up to 1.3 Å, so the core has shifted or been rebuilt, and the value holds for one defect in each 16 Å of line."]}, "run_times": ["r²SCAN relaxation of the host alone in the dipole's cell, with a search for lower electronic states, in our DFT code (576 atoms): 49 s on one H100.", "a search of a defect's sites and shapes, with the learned potential PET-MAD, 2 runs (576 atoms): 193 to 300 s each on 16 vCPUs (AMD EPYC, Intel Xeon).", "r²SCAN relaxation of the defect in the dipole's cell, with a search for lower electronic states, in our DFT code, 32 runs (576 atoms): 44 to 208 s each on one H200.", "relaxations with a learned potential, and not DFT, 11 runs (576 atoms): 4 to 9 s each on one shared H100.", "r²SCAN relaxation of the defect in the dipole's cell, with a search for lower electronic states, in our DFT code, 8 runs (576 atoms): 47 to 156 s each on one H100.", "r²SCAN relaxation of the host after the guest has left, in the dipole's cell, with a search for lower electronic states, in our DFT code, 5 runs (576 atoms): 61 to 99 s each on one H100.", "r²SCAN relaxation of the host after the guest has left, in the dipole's cell, with a search for lower electronic states, in our DFT code (576 atoms): 64 s on one H200.", "HSE06 single point of the defect in the dipole's cell, with a search for lower electronic states, in our DFT code, 2 runs (576 atoms): 86 to 90 s each on one H200.", "HSE06 single point of the host alone in the dipole's cell, with a search for lower electronic states, in our DFT code (576 atoms): 87 s on one H200.", "HSE06 single point of the defect in the dipole's cell, with a search for lower electronic states, in our DFT code, 2 runs (576 atoms): 102 to 119 s each on one H100.", "r²SCAN relaxation of carriers that the clean core traps, in the dipole's cell, with a search for lower electronic states, in our DFT code, 2 runs (576 atoms): 57 to 72 s each on one H200.", "HSE06 single point of carriers that the clean core traps, in the dipole's cell, with a search for lower electronic states, in our DFT code (576 atoms): 92 s on one H200.", "dielectric-dependent r²SCAN hybrid single point of the defect in the dipole's cell, with a search for lower electronic states, in our DFT code (576 atoms): 122 s on one H100.", "dielectric-dependent r²SCAN hybrid single point of the host alone in the dipole's cell, with a search for lower electronic states, in our DFT code (576 atoms): 120 s on one H200.", "r²SCAN relaxation of the host alone in the perfect supercell, with a search for lower electronic states, in our DFT code (576 atoms): 41 s on one H100.", "r²SCAN relaxation of the defect in the perfect supercell, with a search for lower electronic states, in our DFT code, 7 runs (576 atoms): 49 to 116 s each on one H100.", "r²SCAN relaxation of the defect in the perfect supercell, with a search for lower electronic states, in our DFT code, 8 runs (576 atoms): 43 to 107 s each on one H200.", "HSE06 single point of the defect in the perfect supercell, with a search for lower electronic states, in our DFT code, 2 runs (576 atoms): 86 s each on one H200.", "HSE06 single point of the host alone in the perfect supercell, with a search for lower electronic states, in our DFT code (576 atoms): 87 s on one H200.", "HSE06 single point of the defect in the perfect supercell, with a search for lower electronic states, in our DFT code (576 atoms): 106 s on one H100.", "dielectric-dependent r²SCAN hybrid single point of the defect in the perfect supercell, with a search for lower electronic states, in our DFT code (576 atoms): 113 s on one H200.", "dielectric-dependent r²SCAN hybrid single point of the host alone in the perfect supercell, with a search for lower electronic states, in our DFT code (576 atoms): 114 s on one H200."]}